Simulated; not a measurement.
{"formula": "UCoGe", "space_group": "Pnma", "property": "relaxed structure and formation energy", "method": {"name": "r²SCAN", "program": "dft", "known_error": "On compounds of Pa to Cm in our tests, with or without rVV10, it missed over 50 measured formation enthalpies by 0.07 to 0.08 eV per atom and 147 volumes by 2.2% on average."}, "notes": ["A learned potential took the relaxation's first steps, and DFT finished it. No distortion of lower symmetry was looked for, except any that an order of spins or orbitals brings, so the crystal may be unstable against one.", "The values with spin–orbit coupling rest on a further run, with no atom moved and the spins started along c. All the others leave it out. With Pa to Cm we haven't tested the coupling's effect on the formation energy, which can differ much between functionals.", "The hull is built from a list of measured and predicted phases of these elements, in the same method. Most of those were relaxed by a learned potential and then loosely by DFT, which in a few left the potential's cell as it was.", "In our tests the cohesive energies of 22 transition metals missed by 0.4 eV per atom on average, and a compound carries its elements' errors in proportion.", "In our tests the cohesive energies of Th to Cm missed by up to 1 eV per atom.", "The states at the Fermi level are averaged over about 0.1 eV.", "r²SCAN puts the magnetic metals Cr, Fe and Co too low in energy beside many of their compounds, so one that has been made can seem unstable, most of all where that element is among its competing phases. In our tests, the formation energies of CoSb, Co₂P, Zr₂Co, HfCo₂, FeGe, FeSi and Cr₃Si lay about 0.1 to 0.2 eV per atom above measured ones, but those of Pt's alloys with Cr or Fe (CrPt₃, FePt, FePt₃ and Fe₃Pt) lay about as far below.", "A partly filled 5f shell has several states in r²SCAN, and a calculation can end in one that is up to 0.1 eV per atom above the lowest, with another gap and another ranking of the magnetic orders. In our tests, r²SCAN's volumes for metals with moments on uranium ran from 4% too small to 7% too large.", "The moments on uranium are the spins alone, without the orbital moment, which opposes the spin and is usually as large or larger. The real moments on uranium, and their order, may be quite different, and in many such metals they vanish.", "Uranium has no stable isotope, so this crystal is radioactive.", "DFT can miss strong correlation in the 5f bands of uranium, so the real states at the Fermi level may be quite different.", "r²SCAN can give a metal moments that are too large, or that the real one lacks, and can choose the wrong order."], "caution": "Some of these results are doubtful; see the notes after them.", "structure": {"cell": {"a": 6.91, "b": 4.267, "c": 7.179}, "sites": [["U", "4c", 0.0085, 0.25, 0.2175], ["Co", "4c", 0.281, 0.25, 0.9208], ["Ge", "4c", 0.2014, 0.25, 0.5879]], "relaxed_in": "r²SCAN", "before_relaxation": {"source": "a calculated one from the Materials Project", "space_group": "Pnma", "cell": {"a": 6.904, "b": 4.259, "c": 7.174}, "sites": [["U", "4c", 0.0084, 0.25, 0.2174], ["Co", "4c", 0.2812, 0.25, 0.9204], ["Ge", "4c", 0.2013, 0.25, 0.5878]]}}, "values": {"formation_energy_eV_per_atom": -0.404, "energy_above_hull_meV_per_atom": 0, "cohesive_energy_eV_per_atom": 5.09, "band_gap_eV": 0.0, "states_at_fermi_level_per_eV_per_atom": 0.48, "unenhanced_sommerfeld_coefficient_mJ_per_K2_per_mol_of_atoms": 1.13, "density_g_per_cm3": 11.6, "volume_Å3_per_atom": 17.64, "magnetic_order": "ferrimagnetic", "kind_of_order_is_decided_in_this_method": false, "net_moment_μB_per_formula_unit": 1.14, "formation_energy_with_spin_orbit_eV_per_atom": -0.427, "band_gap_with_spin_orbit_eV": 0.0, "states_at_fermi_level_with_spin_orbit_per_eV_per_atom": 0.53, "dimensions_of_bonding": 3, "is_polar": false, "nearest_neighbours_Å": {"Co–Ge": 2.45, "U–Co": 2.84}, "neighbours": {"U": "6 Co at 2.84 to 3.09 Å, 6 Ge at 2.93 to 3.07 Å and 4 U (2 at 3.49 and 2 at 3.78 Å)", "Co": "4 Ge (3 at 2.45 and 1 at 2.91 Å) and 6 U at 2.84 to 3.09 Å", "Ge": "4 Co (3 at 2.45 and 1 at 2.91 Å) and 6 U at 2.93 to 3.07 Å"}, "shortest_distances_of_other_pairs_Å": {"Ge–Ge": 3.73, "Co–Co": 3.87}, "lowest_mixture_of_other_formulas": [{"formula": "UCo2Ge2", "space_group": "I4/mmm", "share_of_atoms": 0.417, "formation_energy_eV_per_atom": -0.407, "structure_is_from": "the Materials Project"}, {"formula": "U2Co3Ge", "space_group": "P6_3/mmc", "share_of_atoms": 0.333, "formation_energy_eV_per_atom": -0.268, "structure_is_from": "the Materials Project"}, {"formula": "U5Ge4", "space_group": "P6_3/mcm", "share_of_atoms": 0.25, "formation_energy_eV_per_atom": -0.385, "structure_is_from": "the Materials Project"}], "energy_above_that_mixture_meV_per_atom": -49}, "measured": ["The measured magnetic order of its U atoms is ferromagnetic, at 2 K, by magnetometry, on a single crystal (Avers et al., arXiv:2103.08000, 2021).", "The measured net moment is 0.06 μB per formula unit, extrapolated to 0 K, at 2 K and above, by SQUID magnetometry, on an annealed single crystal (Huy et al., arXiv:0906.0497, 2009). In U the orbital moment opposes the spin and is often the larger, so the measured moment can't be compared with a calculated spin, and any nearness of the two is chance.", "The measured Curie temperature of its U atoms is 2.8 K, by electrical resistivity, on a single crystal (Gasparini et al., arXiv:1006.0065, 2010).", "The measured superconducting critical temperature is 0.44 K, by specific heat, on a single crystal (Aoki et al., arXiv:1012.1987, 2010).", "Another published value of the superconducting critical temperature is 0.6 K, by electrical resistivity, on a single crystal (Gasparini et al., arXiv:1006.0065, 2010).", "The measured Sommerfeld coefficient is 57 mJ/K² per mole of formula units, from the heat capacity, on a polycrystal (quoted by Gasparini et al., arXiv:1006.0065, 2010).", "A real order can be non-collinear, or repeat over a longer distance than any of the few arrangements that are calculated.", "A measured moment includes the orbital part, which a calculation without spin–orbit coupling leaves out.", "Measured: Sommerfeld coefficient 18.3 mJ/(K²·mol of atoms).", "Measured: Sommerfeld coefficient 19 mJ/(K²·mol of atoms) (TiNiSi type).", "Measured: saturation moment per atom 0.01667 μB (orthorhombic TiNiSi-type, single crystal).", "Measured: saturation moment per atom 0.017 μB (ordered moment, per U)."], "notes_on_the_results": {"notes": ["The formation energy is relative to α-U, ferromagnetic fcc Co (lower in r²SCAN than its usual form) and diamond Ge.", "Another structure of this formula, one from the Materials Project in space group P6_3/mmc, lies 12 meV per atom above the crystal.", "The relaxed crystal is itself among the listed phases, one from the Materials Project, and the Materials Project or the COD lists a sample in its space group.", "The magnetic order is undecided, since the lowest states are too close to rank with confidence."]}, "run_times": {"relaxation_and_ground_state": ["r²SCAN single point, 11 runs (12 atoms): from 46 s (224 k-points, light settings) to 21 min (224 k-points, spin-polarised, light settings) on 4 vCPUs, summing to 66 min.", "r²SCAN single point, 37 runs (spin-polarised): from 30 s (12 atoms, 240 k-points, light settings) to 7.0 min (12 atoms, 224 k-points, light settings) on 16 vCPUs, summing to 89 min.", "r²SCAN single point, 10 runs (spin-polarised): from 13 s (24 atoms, 120 k-points, light settings) to 75 s (12 atoms, 224 k-points, light settings) on one H100 GPU, summing to 5.4 min.", "r²SCAN relaxation, 2 runs (spin-polarised): 46 s (12 atoms, 180 k-points, 11 steps) and 65 s (24 atoms, 90 k-points, 9 steps) on one H100 GPU.", "r²SCAN single point with band energies (12 atoms, 432 k-points, bands at 206 k-points, spin-polarised): 7.5 min on 4 vCPUs (Intel Xeon 6975P-C).", "r²SCAN single point with density of states (12 atoms, 108 k-points, 864-point k-mesh for the density of states, spin-polarised): 2.8 min on 4 vCPUs (Intel Xeon 6975P-C).", "r²SCAN+SOC single point with density of states (12 atoms, 108 k-points, 864-point k-mesh for the density of states): 36 min on 4 vCPUs (Intel Xeon 6975P-C).", "Together these used 31 vCPU-hours and 7.3 min of an H100."]}}